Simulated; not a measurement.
{"formula": "Y2CdSe4", "space_group": "Fd-3m", "property": "lattice thermal conductivity", "of": {"temperature_K": 600}, "method": {"name": "the phonons' Boltzmann equation with three-phonon, four-phonon and isotope scattering, and wave-like tunnelling between branches, on forces from r²SCAN+rVV10", "program": "The DFT code, phono3py 4.13 and FourPhonon 1.3, with our own scripts for the force constants", "known_error": "In our test of r²SCAN near 300 K on 44 crystals that are bonded in three dimensions, it lay typically 13% above single crystals' measured values and 50% above polycrystals', and one in ten was off by a factor of 2."}, "notes": ["The crystal is taken as perfectly ordered, and any mixing of its elements on one kind of site, as in a solid solution, would usually lower the conductivity, and greatly if their masses differ widely.", "The conductivity is a mean over directions, for the perfect lattice as it is at 0 K, whether or not that survives to this temperature.", "The force constants were fitted to the forces in 44 randomly displaced supercells, with Born charges found by perturbation theory with r²SCAN.", "The strongest bonds set the cubic forces' share, which says little of a loosely held atom.", "The carriers' medians are weighted by the heat that each mode carries, and that of the free path needn't be the product of the other two. These medians follow whichever modes still carry the heat, so more scattering can raise them.", "Branches are counted from the lowest at each wavevector.", "The phonons' mesh has 729 wavevectors, and a listed mode's share of the heat is that of all its equivalent wavevectors together. The modes nearest Γ also stand for the longer waves that the mesh misses, so their shares, and those of the lowest frequencies, depend on the mesh. The four-phonon rates are sampled at random, so the lifetime and share of a mode that is scattered mostly that way can be far off.", "Tunnelling between branches is in the conductivity, and is left out of the shares of the heat and of the medians.", "Wavevectors q are in the reciprocal axes of the conventional cell."], "caution": "The crystal's structure or ground state is in some doubt; see the notes after the results.", "values": {"conductivity_W_per_m_K": 1.7, "isotopically_pure_conductivity_W_per_m_K": 1.7, "conductivity_in_100_nm_grains_W_per_m_K": 1.1, "frequency_below_which_heat_is_carried_in_100_nm_grains_cm-1": {"50%": 37, "90%": 113}, "percent_of_heat_by_the_lowest_three_branches_in_100_nm_grains": 60, "lattice_thermal_diffusivity_mm2_per_s": 1.2, "isochoric_heat_capacity_MJ_per_m3_K": 1.44, "heat_carriers": {"median_free_path_nm": 45, "median_speed_km_per_s": 2.0, "median_lifetime_ps": 20, "percent_of_heat_capacity_that_carries_half_the_heat": 0.46}, "frequency_below_which_heat_is_carried_cm-1": {"50%": 25, "90%": 95}, "percent_of_heat_by_frequency_cm-1": {"0 to 20": 31, "20 to 40": 38, "40 to 60": 10, "60 to 80": 7, "80 to 100": 5, "100 to 120": 3, "120 to 140": 2, "over 140": 4}, "percent_of_heat_by_branch": {"1": 25, "2": 30, "3": 19, "4": 1, "5": 3, "6": 5, "7 to 42": 18}, "modes_that_carry_the_most_heat": [{"branch": 3, "at": "q = (1/9, 1/9, 1/9)", "equivalent_wavevectors": 8, "frequency_cm-1": 24, "speed_km_per_s": 4.2, "lifetime_ps": 38, "percent_of_heat": 9.5}, {"branch": 2, "at": "q = (2/9, 0, 0)", "equivalent_wavevectors": 6, "frequency_cm-1": 14, "speed_km_per_s": 2.1, "lifetime_ps": 150, "percent_of_heat": 6.4}, {"branch": 1, "at": "q = (2/9, 0, 0)", "equivalent_wavevectors": 6, "frequency_cm-1": 14, "speed_km_per_s": 2.1, "lifetime_ps": 150, "percent_of_heat": 6.4}, {"branch": 2, "at": "q = (1/9, 1/9, 1/9)", "equivalent_wavevectors": 8, "frequency_cm-1": 10, "speed_km_per_s": 1.7, "lifetime_ps": 100, "percent_of_heat": 4.2}, {"branch": 1, "at": "q = (1/9, 1/9, 1/9)", "equivalent_wavevectors": 8, "frequency_cm-1": 10, "speed_km_per_s": 1.7, "lifetime_ps": 100, "percent_of_heat": 4.2}, {"branch": 2, "at": "q = (2/9, 2/9, 0)", "equivalent_wavevectors": 12, "frequency_cm-1": 19, "speed_km_per_s": 2.1, "lifetime_ps": 59, "percent_of_heat": 4.2}, {"branch": 3, "at": "q = (2/9, 0, 0)", "equivalent_wavevectors": 6, "frequency_cm-1": 25, "speed_km_per_s": 3.8, "lifetime_ps": 26, "percent_of_heat": 3.7}, {"branch": 2, "at": "q = (1/3, 1/9, 1/9)", "equivalent_wavevectors": 24, "frequency_cm-1": 21, "speed_km_per_s": 1.8, "lifetime_ps": 32, "percent_of_heat": 3.2}], "heat_capacity_weighted_anharmonic_linewidth_percent_of_frequency": 3.9, "cubic_forces_at_classical_thermal_displacements_percent_of_harmonic": 30, "four_phonon_percent_of_heat_carrying_phonons_scattering": 23, "tunnelling_percent_of_conductivity": 13}, "structure": {"origin_choice": 2, "cell": {"a": 11.681}, "sites": [["Y", "16c", 0, 0, 0], ["Cd", "8b", 0.375, 0.375, 0.375], ["Se", "32e", 0.2439, 0.2439, 0.2439]], "relaxed_in": "r²SCAN+rVV10", "starting_structure": "a calculated one from the Materials Project"}, "ground_state": {"method": "r²SCAN+rVV10", "program": "dft", "energy_above_hull_meV_per_atom": 3, "magnetic_order": "none"}, "notes_on_the_results": {"notes": ["The conductivity would be 28% higher without four-phonon scattering, and unchanged in the relaxation-time approximation.", "Our own correction for the longest sound waves, which phono3py's mesh samples poorly, gives 14% of the conductivity.", "The grains' walls are taken to scatter every phonon. The conductivity in grains includes 0.22 W/(m K) of tunnelling, which was calculated again with the walls' scattering added to the modes' widths.", "Tunnelling isn't calculated again for the mean values without four-phonon scattering and with one isotope of each element, but is held at 0.23 W/(m K).", "By the fitted force constants, the lowest optical mode at Γ is 46 cm⁻¹, with 52% of its kinetic energy on Se and 48% on Y; and the lowest mode of the waves that double the cell, at L, is 32 cm⁻¹, moving the atoms mostly across the wavevector, with 53% of its kinetic energy on Se, 34% on Y and 13% on Cd. Under 40 cm⁻¹ the fit can be off by tens of cm⁻¹, and can hide a weak instability. A mode can be low because its atoms are heavy, so these shares needn't show which atom is held most loosely.", "A separate calculation of its harmonic spectrum, by frozen waves, found no imaginary mode at its own wavevectors.", "The remaining notes are on the crystal's structure and ground state.", "At its size, the gap in r²SCAN+rVV10 is typically 20 to 40% too narrow, by our tests, and can be under half the real one."]}, "run_times": {"this_property": ["Drawing of randomly displaced supercells: 1 s on 4 vCPUs (AMD EPYC).", "r²SCAN+rVV10 single point, 48 runs: from 8 s (42 atoms, 4 k-points) to 52 s (70 atoms, 12 k-points) on 16 vCPUs (AMD EPYC), summing to 15 min.", "r²SCAN DFPT permittivity and Born charges with their ground state (14 atoms, 4×4×4 k-mesh, further k-points of its own for the field's response): 26 s on 16 vCPUs (AMD EPYC).", "phono3py and FourPhonon, phonon Boltzmann transport with three-phonon scattering and randomly sampled four-phonon processes, after a fit of force constants to given forces (14 atoms, 729 three-phonon q-points): 1.8 min on 16 vCPUs (Intel Xeon).", "Together these used 4.7 vCPU-hours."]}}